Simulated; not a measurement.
{"formula": "FeRuP4", "space_group": "P2/m", "property": "phonon spectrum", "method": {"name": "harmonic phonons by finite displacements in r²SCAN", "program": "The DFT code for the forces and phonopy 4.13 for the interpolation, with our own scripts for the force constants and sums", "known_error": "In our tests of r²SCAN on insulators without moments, the highest optical frequency at Γ, without any longitudinal shift, was typically 1.3% from the measured one (91 crystals) and the entropy at 298 K 1.2% (62), with nine in ten within about 6 and 4%, but one soft polar mode was 30% too low."}, "notes": ["The force constants are from frozen waves at 10 distinct wavevectors, on a superlattice that is at least 11 Å across.", "The LO–TO splitting is from Born charges and ε∞ found by perturbation theory with r²SCAN.", "The sums over the modes are given whether or not the crystal survives to each temperature, and leave out anharmonicity and thermal expansion.", "An instability between the calculated wavevectors could be missed, as could a weak one to a uniform strain.", "The Debye temperature is that of a Debye spectrum with the same mean frequency, and can lie far from the usual one, which rests on the sound waves.", "The dispersion's lines are in the reciprocal axes of the conventional cell, and run from Γ up to the wave that doubles the primitive cell. A point with * is interpolated, which is least sure for the lowest branches, and can make a real mode imaginary. At ζ = 0 the longitudinal modes have their shift for that direction.", "Wavevectors q are in the reciprocal axes of the conventional cell.", "The remaining notes are on the crystal's structure and ground state.", "r²SCAN puts the magnetic metals Cr, Fe and Co too low in energy beside many of their compounds, so one that has been made can seem unstable, most of all where that element is among its competing phases."], "caution": "The crystal's structure or ground state is in some doubt; see the notes after the results.", "values": {"has_imaginary_modes": false, "highest_frequency_cm-1": 497, "optical_frequencies_at_gamma_cm-1": [213, 232, 236, 255, 256, 283, 295, 304, 318, 386, 400, 418, 435, 490, 497], "frequencies_at_zone_boundary_cm-1": {"q = (1/2, 1/2, 0)": [112, 163, 194, 233, 288, 310, 321, 331, 334, 353, 367, 372, 384, 397, 429, 433, 439, 465], "q = (0, 0, 1/2)": [115, 136, 143, 164, 195, 250, 250, 254, 281, 288, 307, 318, 395, 418, 438, 466, 471, 495], "q = (1/2, 1/2, 1/2)": [144, 210, 223, 243, 249, 286, 298, 315, 332, 346, 377, 385, 396, 407, 412, 426, 449, 480], "q = (1/2, 0, 0)": [155, 161, 186, 187, 212, 240, 251, 261, 270, 284, 294, 299, 386, 415, 452, 466, 484, 488], "q = (1/2, 0, 1/2)": [158, 172, 180, 191, 225, 255, 261, 263, 272, 275, 281, 294, 407, 410, 429, 455, 472, 496], "q = (0, 1/2, 0)": [159, 201, 234, 285, 289, 300, 307, 323, 336, 339, 344, 365, 377, 402, 430, 431, 445, 454], "q = (0, 1/2, 1/2)": [204, 235, 245, 251, 265, 285, 327, 327, 335, 344, 354, 370, 391, 406, 407, 407, 450, 469]}, "dispersion_cm-1": {"(ζ, 0, 0)": {"ζ = 0": [0, 0, 0, 213, 234, 236, 255, 256, 283, 295, 306, 323, 397, 418, 435, 460, 490, 497], "ζ = 1/8*": [46, 48, 71, 215, 235, 237, 250, 256, 281, 296, 304, 318, 396, 418, 438, 460, 490, 495], "ζ = 1/4*": [91, 93, 135, 215, 232, 235, 247, 255, 276, 297, 300, 307, 393, 418, 444, 461, 488, 492], "ζ = 3/8*": [131, 134, 184, 201, 213, 236, 253, 257, 272, 291, 297, 299, 388, 416, 450, 464, 485, 489], "ζ = 1/2": [155, 161, 186, 187, 212, 240, 251, 261, 270, 284, 294, 299, 386, 415, 452, 466, 484, 488]}, "(0, ζ, 0)": {"ζ = 0": [0, 0, 0, 216, 232, 237, 255, 256, 283, 304, 318, 386, 400, 418, 428, 435, 490, 497], "ζ = 1/8*": [68, 83, 111, 234, 241, 250, 264, 274, 292, 310, 317, 386, 394, 416, 428, 436, 484, 489], "ζ = 1/4*": [122, 149, 202, 244, 260, 272, 292, 309, 312, 312, 333, 377, 393, 412, 426, 435, 470, 473], "ζ = 3/8*": [151, 187, 239, 267, 274, 293, 307, 309, 329, 335, 345, 366, 395, 399, 428, 432, 453, 459], "ζ = 1/2": [159, 201, 234, 285, 289, 300, 307, 323, 336, 339, 344, 365, 377, 402, 430, 431, 445, 454]}, "(0, 0, ζ)": {"ζ = 0": [0, 0, 0, 213, 232, 236, 256, 257, 283, 295, 309, 325, 388, 418, 435, 440, 490, 497], "ζ = 1/8*": [31, 43, 65, 204, 227, 237, 257, 261, 279, 298, 307, 324, 389, 418, 439, 440, 488, 497], "ζ = 1/4*": [62, 84, 123, 183, 213, 240, 254, 266, 276, 301, 302, 321, 391, 418, 439, 450, 482, 497], "ζ = 3/8*": [92, 120, 157, 163, 196, 245, 252, 260, 279, 292, 306, 319, 394, 419, 438, 461, 475, 496], "ζ = 1/2": [115, 136, 143, 164, 195, 250, 250, 254, 281, 288, 307, 318, 395, 418, 438, 466, 471, 495]}}, "density_of_states": {"bin_width_cm-1": 25, "percent_of_modes": [0, 0, 0, 1, 1, 3, 4, 5, 5, 7, 9, 10, 10, 6, 4, 7, 7, 9, 7, 5]}, "mean_frequency_cm-1": 320, "mean_frequency_by_element_cm-1": {"Fe": 292, "Ru": 232, "P": 349}, "debye_temperature_of_the_mean_frequency_K": 614, "widest_gap_cm-1": 0, "zero_point_energy_meV_per_atom": 59.5, "vibrational_free_energy_meV_per_atom": {"50 K": 59, "100 K": 59, "200 K": 52, "298 K": 37, "600 K": -46, "1000 K": -213}, "vibrational_entropy_J_per_K_mol_atoms": {"50 K": 0.4, "100 K": 2.7, "200 K": 10.7, "298 K": 18.1, "600 K": 33.7, "1000 K": 46.0}, "isochoric_heat_capacity_J_per_K_mol_atoms": {"50 K": 1.2, "100 K": 6.8, "200 K": 16.3, "298 K": 20.3, "600 K": 23.7, "1000 K": 24.5}, "isochoric_specific_heat_at_298_K_J_per_g_K": 0.434, "mean_on_site_force_constant_N_per_m": {"Fe": 301, "Ru": 360, "P": 239}, "rms_displacement_along_one_axis_at_298_K_Å": {"Fe": 0.049, "Ru": 0.046, "P": 0.057}, "rms_displacement_along_one_axis_at_0_K_Å": {"Fe": 0.034, "Ru": 0.029, "P": 0.042}, "rms_displacement_by_axis_at_298_K_Å": {"Fe": {"a": 0.05, "b": 0.05, "c": 0.048}, "Ru": {"a": 0.048, "b": 0.043, "c": 0.047}, "P": {"a": 0.053, "b": 0.062, "c": 0.055}}}, "structure": {"cell": {"a": 5.023, "b": 2.82, "c": 5.771, "beta": 90.04}, "sites": [["Fe", "1a", 0, 0, 0], ["Ru", "1h", 0.5, 0.5, 0.5], ["P", "2m", 0.1584, 0, 0.6349], ["P", "2n", 0.3247, 0.5, 0.1221]], "relaxed_in": "r²SCAN", "starting_structure": "a calculated one from the Open Quantum Materials Database"}, "ground_state": {"method": "r²SCAN", "program": "dft", "energy_above_hull_meV_per_atom": 22, "magnetic_order": "none"}, "notes_on_the_results": {"notes": ["The optical frequencies at Γ are without the shift of the longitudinal modes, which takes none above the highest.", "The zone's boundary is listed only where a wave doubles the cell. The softest mode there has 66% of its kinetic energy on Ru and 31% on P. Ru moves furthest.", "The spectrum has no gap wider than 6 cm⁻¹.", "The remaining notes are on the crystal's structure and ground state.", "In r²SCAN, a gap as narrow as this crystal's is often half the real one, or less."]}, "run_times": {"this_property": ["r²SCAN single point (6 atoms, 720 k-points): 15 s on 4 vCPUs (AMD EPYC).", "r²SCAN single point, 76 runs: from 8 s (6 atoms, 720 k-points) to 42 s (24 atoms, 180 k-points) on 16 vCPUs (AMD EPYC), summing to 25 min.", "r²SCAN DFPT permittivity and Born charges with their ground state (6 atoms, 252 k-points, further k-points of its own for the field's response): 15 s on 16 vCPUs (AMD EPYC).", "phonopy, phonon spectrum and thermal properties from given force constants (6 atoms): 2 s on 4 vCPUs (AMD EPYC).", "phonopy, phonon density of states from given force constants (6 atoms): 2 s on 4 vCPUs (AMD EPYC).", "phonopy, phonon dispersion from given force constants (6 atoms): 1 s on 4 vCPUs (AMD EPYC).", "Together these used 6.6 vCPU-hours."]}}